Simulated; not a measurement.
{"formula": "CoNi2Cu", "space_group": "P4/mmm", "property": "band gap", "method": {"name": "HSE06, without phonons or spin–orbit coupling", "program": "dft", "known_error": "In our tests HSE06 closed several narrow gaps, of up to 0.3 eV, and an optical one of 0.75 eV. A zero can also be false where the real crystal has a lower symmetry."}, "notes": ["The remaining notes are on the crystal's structure and ground state.", "r²SCAN puts the magnetic metals Cr, Fe and Co too low in energy beside many of their compounds, so one that has been made can seem unstable, most of all where that element is among its competing phases.", "r²SCAN can give a metal moments that are too large, or that the real one lacks, and can choose the wrong order."], "structure": {"cell": {"a": 2.483, "c": 6.981}, "sites": [["Co", "1a", 0, 0, 0], ["Ni", "2h", 0.5, 0.5, 0.2433], ["Cu", "1b", 0, 0, 0.5]], "relaxed_in": "r²SCAN", "starting_structure": "a calculated one from the Alexandria database"}, "values": {"band_gap_eV": 0.0}, "ground_state": {"method": "r²SCAN", "program": "dft", "energy_above_hull_meV_per_atom": 35, "band_gap_eV": 0.0, "magnetic_order": "ferromagnetic"}, "notes_on_the_results": {"notes": ["Neither spin has a gap at the Fermi level in HSE06."]}, "run_times": {"this_property": ["HSE06 single point with band energies (4 atoms, 432 k-points, bands at 14 k-points, spin-polarised): 46 s on 16 vCPUs (Intel Xeon).", "HSE06 single point (4 atoms, 432 k-points, spin-polarised): 19 s on 16 vCPUs (Intel Xeon).", "Together these used 17 vCPU-minutes."]}}